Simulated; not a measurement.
{"formula": "Ge2Ta2O7", "space_group": "Cmc2_1", "property": "Raman spectrum", "method": {"name": "harmonic modes at Γ, from force constants, Born charges and Raman tensors by perturbation theory in r²SCAN, with Placzek's formula for a powder's areas at 532 nm and 300 K, off resonance", "program": "The DFT code, with our own scripts for the modes, their symmetries and their areas", "known_error": "In our tests on 40 insulators, half of 110 measured Raman lines were met within 1.4%, and nine in ten within 7%; none of those crystals had an imaginary mode at Γ."}, "notes": ["Strongest means of largest area. Widths aren't calculated, and a narrow line may stand taller.", "A mode whose frequency is imaginary or zero has no Raman strength.", "Only a few kinds of bond are examined in naming a mode's motion, so it may also stretch others.", "Polar modes are given at their transverse frequencies, with only the Raman area that is scattered within about 15 cm⁻¹ of those. Their longitudinal and oblique waves scatter at other frequencies, and are left out of the lines, the total and the shares.", "A negative frequency is an imaginary one.", "Stability away from Γ wasn't calculated.", "The values leave out spin–orbit coupling.", "The remaining notes are on the crystal's structure and ground state.", "The gap in r²SCAN is typically 20 to 30% too narrow, by our tests."], "caution": "Some of these results are doubtful; see the notes after them.", "structure": {"cell": {"a": 3.907, "b": 26.117, "c": 5.691}, "sites": [["Ge", "4a", 0, 0.0672, 0], ["Ge", "4a", 0, 0.2116, 0.3516], ["Ta", "4a", 0, 0.3374, 0.4053], ["Ta", "4a", 0, 0.4449, 0.9353], ["O", "4a", 0, 0.0577, 0.3508], ["O", "4a", 0, 0.1495, 0.9347], ["O", "4a", 0, 0.2768, 0.2201], ["O", "4a", 0, 0.2981, 0.6849], ["O", "4a", 0, 0.3863, 0.1219], ["O", "4a", 0, 0.4059, 0.603], ["O", "4a", 0, 0.494, 0.1676]], "relaxed_in": "r²SCAN", "starting_structure": "a calculated one from the Alexandria database"}, "values": {"lines_allowed_by_symmetry": 63, "strongest_line_cm-1": null, "strongest_line_percent_of_area": null, "strongest_line_efficiency_1e-9_per_cm_per_sr": null, "total_efficiency_1e-9_per_cm_per_sr": null, "lines": [{"frequency_cm-1": -181, "symmetry": "A2", "area_percent_of_strongest": null, "kinetic_energy_and_motion": "Ge 58%, O 41%; stretches Ge–O"}, {"frequency_cm-1": -172, "symmetry": "B1", "area_percent_of_strongest": null, "kinetic_energy_and_motion": "Ge 53%, O 46%; stretches Ge–O"}, {"frequency_cm-1": -116, "symmetry": "B1", "area_percent_of_strongest": null, "kinetic_energy_and_motion": "Ge 76%, O 23%; stretches Ge–O"}, {"frequency_cm-1": -104, "symmetry": "A2", "area_percent_of_strongest": null, "kinetic_energy_and_motion": "Ge 86%; stretches Ge–O"}, {"frequency_cm-1": 38, "symmetry": "B2", "area_percent_of_strongest": null, "kinetic_energy_and_motion": "Ta 60%, Ge 22%, O 18%"}, {"frequency_cm-1": 62, "symmetry": "A2", "area_percent_of_strongest": null, "kinetic_energy_and_motion": "Ta 80%"}, {"frequency_cm-1": 70, "symmetry": "A1", "area_percent_of_strongest": null, "kinetic_energy_and_motion": "Ge 47%, Ta 33%, O 20%"}, {"frequency_cm-1": 81, "symmetry": "A1", "area_percent_of_strongest": null, "kinetic_energy_and_motion": "Ge 52%, Ta 32%, O 16%"}, {"frequency_cm-1": 83, "symmetry": "B1", "area_percent_of_strongest": null, "kinetic_energy_and_motion": "Ta 89%"}, {"frequency_cm-1": 94, "symmetry": "A2", "area_percent_of_strongest": null, "kinetic_energy_and_motion": "Ta 96%"}, {"frequency_cm-1": 105, "symmetry": "B2", "area_percent_of_strongest": null, "kinetic_energy_and_motion": "Ge 51%, Ta 28%, O 20%"}, {"frequency_cm-1": 115, "symmetry": "B2", "area_percent_of_strongest": null, "kinetic_energy_and_motion": "Ta 47%, Ge 38%, O 15%"}, {"frequency_cm-1": 117, "symmetry": "A1", "area_percent_of_strongest": null, "kinetic_energy_and_motion": "Ta 37%, Ge 33%, O 29%"}, {"frequency_cm-1": 125, "symmetry": "A1", "area_percent_of_strongest": null, "kinetic_energy_and_motion": "Ge 59%, Ta 37%"}, {"frequency_cm-1": 136, "symmetry": "A2", "area_percent_of_strongest": null, "kinetic_energy_and_motion": "O 63%, Ge 27%"}, {"frequency_cm-1": 140, "symmetry": "B1", "area_percent_of_strongest": null, "kinetic_energy_and_motion": "O 45%, Ta 29%, Ge 26%"}, {"frequency_cm-1": 143, "symmetry": "B2", "area_percent_of_strongest": null, "kinetic_energy_and_motion": "Ge 72%, O 25%"}, {"frequency_cm-1": 150, "symmetry": "B2", "area_percent_of_strongest": null, "kinetic_energy_and_motion": "Ge 65%, O 20%"}, {"frequency_cm-1": 153, "symmetry": "A1", "area_percent_of_strongest": null, "kinetic_energy_and_motion": "Ta 42%, Ge 37%, O 21%"}, {"frequency_cm-1": 176, "symmetry": "B2", "area_percent_of_strongest": null, "kinetic_energy_and_motion": "Ta 39%, Ge 36%, O 24%"}, {"frequency_cm-1": 177, "symmetry": "A1", "area_percent_of_strongest": null, "kinetic_energy_and_motion": "Ge 38%, O 33%, Ta 30%"}, {"frequency_cm-1": 195, "symmetry": "A1", "area_percent_of_strongest": null, "kinetic_energy_and_motion": "Ge 37%, Ta 36%, O 27%"}, {"frequency_cm-1": 222, "symmetry": "A2", "area_percent_of_strongest": null, "kinetic_energy_and_motion": "O 85%"}, {"frequency_cm-1": 223, "symmetry": "B1", "area_percent_of_strongest": null, "kinetic_energy_and_motion": "O 70%, Ta 18%"}, {"frequency_cm-1": 230, "symmetry": "B2", "area_percent_of_strongest": null, "kinetic_energy_and_motion": "Ta 49%, Ge 32%, O 19%"}, {"frequency_cm-1": 236, "symmetry": "A1", "area_percent_of_strongest": null, "kinetic_energy_and_motion": "O 76%, Ta 16%"}, {"frequency_cm-1": 246, "symmetry": "B2", "area_percent_of_strongest": null, "kinetic_energy_and_motion": "O 73%, Ta 23%"}, {"frequency_cm-1": 249, "symmetry": "A2", "area_percent_of_strongest": null, "kinetic_energy_and_motion": "O 95%"}, {"frequency_cm-1": 258, "symmetry": "B1", "area_percent_of_strongest": null, "kinetic_energy_and_motion": "O 99%"}, {"frequency_cm-1": 261, "symmetry": "B2", "area_percent_of_strongest": null, "kinetic_energy_and_motion": "O 90%"}, {"frequency_cm-1": 272, "symmetry": "A1", "area_percent_of_strongest": null, "kinetic_energy_and_motion": "O 65%, Ge 18%, Ta 17%"}, {"frequency_cm-1": 275, "symmetry": "B2", "area_percent_of_strongest": null, "kinetic_energy_and_motion": "O 89%"}, {"frequency_cm-1": 277, "symmetry": "A1", "area_percent_of_strongest": null, "kinetic_energy_and_motion": "O 88%"}, {"frequency_cm-1": 279, "symmetry": "B2", "area_percent_of_strongest": null, "kinetic_energy_and_motion": "O 78%, Ta 18%"}, {"frequency_cm-1": 285, "symmetry": "B1", "area_percent_of_strongest": null, "kinetic_energy_and_motion": "O 96%"}, {"frequency_cm-1": 286, "symmetry": "A2", "area_percent_of_strongest": null, "kinetic_energy_and_motion": "O 97%"}, {"frequency_cm-1": 292, "symmetry": "A2", "area_percent_of_strongest": null, "kinetic_energy_and_motion": "O 91%"}, {"frequency_cm-1": 295, "symmetry": "A1", "area_percent_of_strongest": null, "kinetic_energy_and_motion": "O 85%"}, {"frequency_cm-1": 304, "symmetry": "B1", "area_percent_of_strongest": null, "kinetic_energy_and_motion": "O 97%"}, {"frequency_cm-1": 307, "symmetry": "B2", "area_percent_of_strongest": null, "kinetic_energy_and_motion": "O 74%, Ta 16%"}, {"frequency_cm-1": 307, "symmetry": "A1", "area_percent_of_strongest": null, "kinetic_energy_and_motion": "O 86%"}, {"frequency_cm-1": 369, "symmetry": "B2", "area_percent_of_strongest": null, "kinetic_energy_and_motion": "O 81%"}, {"frequency_cm-1": 373, "symmetry": "A1", "area_percent_of_strongest": null, "kinetic_energy_and_motion": "O 80%; stretches Ge–O"}, {"frequency_cm-1": 417, "symmetry": "B2", "area_percent_of_strongest": null, "kinetic_energy_and_motion": "O 94%"}, {"frequency_cm-1": 419, "symmetry": "A1", "area_percent_of_strongest": null, "kinetic_energy_and_motion": "O 95%; stretches Ge–O"}, {"frequency_cm-1": 424, "symmetry": "A1", "area_percent_of_strongest": null, "kinetic_energy_and_motion": "O 92%"}, {"frequency_cm-1": 446, "symmetry": "B2", "area_percent_of_strongest": null, "kinetic_energy_and_motion": "O 94%"}, {"frequency_cm-1": 460, "symmetry": "A1", "area_percent_of_strongest": null, "kinetic_energy_and_motion": "O 85%"}, {"frequency_cm-1": 496, "symmetry": "B2", "area_percent_of_strongest": null, "kinetic_energy_and_motion": "O 85%"}, {"frequency_cm-1": 526, "symmetry": "B2", "area_percent_of_strongest": null, "kinetic_energy_and_motion": "O 97%; stretches Ta–O"}, {"frequency_cm-1": 534, "symmetry": "A1", "area_percent_of_strongest": null, "kinetic_energy_and_motion": "O 97%; stretches Ta–O"}, {"frequency_cm-1": 591, "symmetry": "A2", "area_percent_of_strongest": null, "kinetic_energy_and_motion": "O 98%; stretches Ta–O"}, {"frequency_cm-1": 593, "symmetry": "B1", "area_percent_of_strongest": null, "kinetic_energy_and_motion": "O 99%; stretches Ta–O"}, {"frequency_cm-1": 595, "symmetry": "A1", "area_percent_of_strongest": null, "kinetic_energy_and_motion": "O 97%; stretches Ta–O"}, {"frequency_cm-1": 620, "symmetry": "B2", "area_percent_of_strongest": null, "kinetic_energy_and_motion": "O 96%; stretches Ta–O"}, {"frequency_cm-1": 621, "symmetry": "A2", "area_percent_of_strongest": null, "kinetic_energy_and_motion": "O 99%; stretches Ta–O"}, {"frequency_cm-1": 622, "symmetry": "B1", "area_percent_of_strongest": null, "kinetic_energy_and_motion": "O 99%; stretches Ta–O"}, {"frequency_cm-1": 687, "symmetry": "B2", "area_percent_of_strongest": null, "kinetic_energy_and_motion": "O 95%; stretches Ta–O"}, {"frequency_cm-1": 723, "symmetry": "A1", "area_percent_of_strongest": null, "kinetic_energy_and_motion": "O 94%; stretches Ta–O"}, {"frequency_cm-1": 768, "symmetry": "A1", "area_percent_of_strongest": null, "kinetic_energy_and_motion": "O 94%; stretches Ta–O"}, {"frequency_cm-1": 825, "symmetry": "B2", "area_percent_of_strongest": null, "kinetic_energy_and_motion": "O 94%; stretches Ta–O"}, {"frequency_cm-1": 852, "symmetry": "A1", "area_percent_of_strongest": null, "kinetic_energy_and_motion": "O 97%; stretches Ta–O"}, {"frequency_cm-1": 908, "symmetry": "B2", "area_percent_of_strongest": null, "kinetic_energy_and_motion": "O 98%; stretches Ta–O"}], "optical_modes_by_where_symmetry_allows_them": {"Raman": "11A2", "Raman and infrared": "21A1 + 10B1 + 21B2"}, "mean_electronic_permittivity": 5.3}, "ground_state": {"method": "r²SCAN", "program": "dft", "energy_above_hull_meV_per_atom": 160, "magnetic_order": "none"}, "notes_on_the_results": {"notes": ["Its lines under 50 cm⁻¹ aren't counted among the strongest, in the shares or in the efficiencies. They lie close to the laser's own line, and their areas go nearly as the inverse square of an unsure frequency. As calculated, and in percent of the strongest line above 50 cm⁻¹, the area is 43 at 38 cm⁻¹.", "By the unsettled areas, the line of largest area above 50 cm⁻¹, at 593 cm⁻¹ and of symmetry B1, has an efficiency of 229 × 10⁻⁹ per cm and steradian, and 10% of the area of all the transverse lines above 50 cm⁻¹. Together, they have 2351 × 10⁻⁹ per cm and steradian.", "The line at 723 cm⁻¹ is 96% as strong as the strongest, so a small error could make them change places.", "A spectrum might not resolve the strongest and the line at 591.1 cm⁻¹. As one line, they would have an efficiency of 297 × 10⁻⁹ per cm and steradian, but only vibrations that symmetry makes equal count as one line here.", "No strongest line or area counts as a value, since the structure is unstable as calculated.", "In the vibration at 593 cm⁻¹, with the largest move of an atom taken as 0.1 Å, the first-order changes of length include −0.10 to +0.10 Å for Ta–O (1.84 to 2.21 Å long, and changing most at 2.01).", "For the three strongest lines above 50 cm⁻¹ by the unsettled areas, the sites with at least 15% of the kinetic energy are: O1 (48%) and O2 (47%) in the B1 line at 593 cm⁻¹; O7 (89%) in the A1 line at 723 cm⁻¹; O4 (38%), Ge2 (27%) and O3 (19%) in the A2 line at 136 cm⁻¹. An element's sites are numbered in the structure's order.", "With a least direct gap of only 2.75 eV in r²SCAN, the Raman strengths are rough, and in our test a gap of 1.2 eV gave ZnO the wrong strongest line. They grow fast as a gap narrows, so any error in the gap shows in them, and a laser of 2.33 eV that is near the real gap, or above it, gives other strengths, by resonance.", "An imaginary frequency means that in r²SCAN the crystal would distort along that vibration. Moving the atoms along the vibration at 181i cm⁻¹ would lower the space group to P2_1."]}, "run_times": {"this_property": ["r²SCAN DFPT Γ-point phonons, permittivity and Born charges with their ground state (22 atoms, 80 k-points, further k-points of its own for the field's response): 8.9 min on 4 vCPUs (Intel Xeon 6975P-C).", "r²SCAN DFPT Raman tensors and χ⁽²⁾ with their ground state (22 atoms, 48 k-points, further k-points of its own for the field's response): 81 s on 16 vCPUs (AMD EPYC).", "Together these used 57 vCPU-minutes."]}}